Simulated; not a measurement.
{"formula": "C8H16O6S4Sn", "space_group": "C2/c", "property": "Mössbauer parameters", "of": {"nucleus": "119Sn"}, "method": {"name": "r²SCAN+rVV10", "program": "dft", "known_error": "In our tests its isomer shifts missed 27 measured ones by 0.12 mm/s on average, and its splittings were typically a quarter off, and too large for tin(II)."}, "notes": ["The parameters are for atoms at rest. Velocities are for the γ ray of 23.87 keV. The splitting has the sign of eQVzz, for the excited level's tabulated quadrupole moment Q of −132 mb (Stone, IAEA, INDC(NDS)-0833, 2021).", "The isomer shift is against CaSnO₃ or SnO₂, from the density at the nucleus by a straight line that is fitted to the measured shifts of 27 sites. How well it ranks similar crystals hasn't been tested.", "Spin–orbit coupling is left out, which can move the gradients at and beside Sn. In our tests it moved some heavy elements' by next to nothing, and Bi's in Bi₂Se₃ by over half.", "The remaining notes are on the crystal's structure and ground state.", "In a crystal of molecules, the gap in r²SCAN+rVV10 was typically 35 to 45% narrower than by G₀W₀ in our tests."], "values": {"sites": {"Sn": {"isomer_shift_mm_per_s": 0.71, "quadrupole_splitting_mm_per_s": -1.42, "Vzz_1e21_V_per_m2": 15.6, "asymmetry": 0.78, "Vzz_axis": "along a (towards a neighbouring O)"}}}, "structure": {"cell": {"a": 13.335, "b": 8.088, "c": 14.622, "beta": 106.19}, "sites": [["Sn", "4e", 0, 0.1978, 0.25], ["H", "8f", 0.0997, 0.1525, 0.5342], ["H", "8f", 0.0969, 0.4202, 0.7563], ["H", "8f", 0.13, 0.2186, 0.7211], ["H", "8f", 0.1363, 0.3984, 0.6496], ["H", "8f", 0.1468, 0.2022, 0.0543], ["H", "8f", 0.198, 0.1468, 0.4743], ["H", "8f", 0.2219, 0.3719, 0.9275], ["H", "8f", 0.2551, 0.3305, 0.1137], ["C", "8f", 0.0934, 0.3495, 0.4362], ["C", "8f", 0.1148, 0.1687, 0.4651], ["C", "8f", 0.1458, 0.3509, 0.7213], ["C", "8f", 0.2262, 0.204, 0.1014], ["O", "8f", 0.0375, 0.3861, 0.3508], ["O", "8f", 0.1333, 0.4553, 0.4955], ["O", "8f", 0.1615, 0.2425, 0.2548], ["S", "8f", 0.0413, 0.0101, 0.3853], ["S", "8f", 0.2227, 0.1149, 0.2117]], "relaxed_in": "r²SCAN+rVV10", "starting_structure": "a measured one from the Crystallography Open Database"}, "ground_state": {"method": "r²SCAN+rVV10", "program": "dft", "energy_above_hull_meV_per_atom": 171, "magnetic_order": "none"}, "notes_on_the_results": {"notes": ["By Löwdin's projections, Sn's valence shell holds 0.99 s and 1.62 p electrons, of which the p orbital along the axis of Vzz holds 0.49 electrons, and the two across it 0.56 each on average. These counts move charge from anions to cations, so they compare only between sites with like neighbours, and to about 0.03 electron. In our tests an imbalance of under 0.2 electron followed the gradient poorly. In a few test crystals an s electron was worth about +3.6 mm/s of shift, and a p electron −0.4."]}, "run_times": {"this_property": ["r²SCAN+rVV10 single point with electric field gradients (70 atoms, 64 k-points): 13 s on 16 vCPUs (AMD EPYC).", "r²SCAN+rVV10 single point (70 atoms, 64 k-points): 63 s on 16 vCPUs (Intel Xeon).", "Together these used 20 vCPU-minutes."]}}